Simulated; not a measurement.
{"material": "amorphous SiO₂/largely crystalline HfO₂ with an oxide layer of 75% Mg and 25% V", "family": "dipole layers between amorphous silica and largely crystalline hafnia", "design": {"dopant": "V", "codopant": "Mg", "share": 75}, "added_cations_1e14_per_cm2": {"Mg": 5.44, "V": 1.81}, "method": "Learned potentials made this structure. NEP89 quenched the two films, and PET-MAD relaxed them, and then, with every mass set to 25 u, melted the middle of the stack at 5000 K, held it at 3200 K for 4.5 ps, cooled it to 1400 K in 9 ps and then to 100 K, and relaxed it. r²SCAN at 500 eV (PAW, Γ point, dipole correction) then relaxed it for up to 12 steps, towards 0.12 eV/Å. Atoms tagged 0 stayed where the potentials put them, and those tagged 2 moved as one body. The undoped stacks' and crystalline oxides' values were calculated beforehand in the DFT code, with the same PAW files. A threshold shift is the vacuum step of a blank, which is the same stack with a layer of HfO₂, less this stack's.", "check_against_measurements": "This method missed its check: for six elements, differences between mean shifts were 0.32 V off, where 0.25 was allowed and predicting no change gives 0.44. That supports a large change's direction, and not its size. The other quantities are unchecked. No measured shift was compared for V.", "limits": "There is no silicon channel, gate metal or fixed charge, and the layer was put at the interface by hand. The potentials have no explicit long-range electrostatics. PET-MAD's energies favour large dipoles more than r²SCAN's do, so it probably exaggerates differences between layers. The slab's free faces can set its gap. The melt's height is fixed by an assumed volume for each oxide, which the added thickness mostly repeats.", "note": "This is one small glass. Its step scatters from glass to glass by 0.6 to 1.2 V, depending on the layer, so only the mean of many is a prediction. A state's shares are as the DFT code divides it among the atoms, and another division would give other shares.", "zero_of_the_shifts": "The blank only adds HfO₂ to HfO₂, which should shift nothing, yet its vacuum step lies 0.26 ± 0.05 V from that of the stack with no layer, for an unknown cause. So the zero of these shifts is unsure by about that much, and those from the blank were mostly more negative than the measured ones.", "threshold_shift_of_all_cells_V": {"mean": -0.298, "standard_error": 0.081, "cells": 127, "mean_from_the_stack_with_no_layer": -0.029}, "r2SCAN": {"vacuum_step_hafnia_less_silica_eV": -1.446, "slab_gap_eV": 2.189, "highest_filled_state_shares": {"Si": 0.03, "O": 0.95, "Hf": 0.01, "Mg": 0.01, "V": 0.0}, "lowest_empty_state_shares": {"Si": 0.0, "O": 0.26, "Hf": 0.03, "Mg": 0.01, "V": 0.71}, "threshold_shift_V": -0.646, "largest_force_left_eV_per_angstrom": 0.088, "dopants": {"Mg": {"effective_coordination_number": 4.13, "oxygen_bond_angstrom": 2.049, "share_of_its_oxygens_on_Si": 0.44, "share_of_its_oxygens_on_Hf": 0.67}, "V": {"effective_coordination_number": 3.8, "oxygen_bond_angstrom": 1.743, "share_of_its_oxygens_on_Si": 0.0, "share_of_its_oxygens_on_Hf": 0.89}}, "Si_O_Si_bridges": 44, "oxygens_on_one_Si": 8, "O_O_bonds": 0}, "structure_from_the_learned_potentials": {"cell_angstrom": [10.5, 10.5, 29.0], "elements": "Si O Si Si Si O O O O Si O O Si O O O O O Si O O Si O O Si Si O Si O Si O O O O Si O O Si O Si O O O Si Si O Si Si Si O Si O O O Si O O O O O O O O Si O O O O O Si O O O Hf Hf Hf Hf Hf Hf O Hf O Hf O O O O O Hf Hf O O O O Hf O O O Hf O O O O O Hf O O O O Hf Hf Hf Hf O O O O O O O O Hf O Hf O O O Hf O O O O Hf O O O O Hf O Hf O O Hf O Mg O Mg O O V V O O Mg O O O Mg O O O Mg Mg", "tags": "1111011000111011111000110010011000100100011110010011110001100100001101111212212111112121222112222111121212112122121122111121122111221122222212221111111111111111111", "positions_angstrom": [[9.124, 8.641, 12.113], [9.068, 7.895, 10.634], [5.675, 6.513, 11.338], [2.158, 7.033, 9.622], [8.864, 7.868, 6.592], [10.307, 1.384, 12.308], [1.201, 5.741, 9.874], [5.533, 2.681, 6.929], [7.373, 4.471, 6.289], [2.384, 2.802, 9.145], [2.852, 1.286, 12.992], [9.473, 4.25, 10.542], [5.797, 4.544, 13.617], [10.433, 10.126, 8.82], [4.136, 10.226, 10.906], [8.844, 1.32, 10.014], [6.56, 0.73, 17.72], [3.324, 1.804, 9.921], [7.883, 7.404, 9.658], [9.747, 3.645, 5.641], [7.304, 3.575, 8.734], [9.928, 2.061, 6.021], [4.478, 7.298, 12.065], [0.14, 8.874, 12.614], [4.35, 5.27, 9.049], [6.373, 3.944, 7.44], [2.205, 7.912, 10.966], [0.784, 9.171, 7.808], [3.167, 4.187, 8.93], [1.219, 5.539, 13.491], [1.072, 4.631, 12.174], [6.188, 0.344, 5.911], [8.029, 0.079, 7.756], [1.421, 7.861, 8.494], [0.576, 4.464, 10.651], [2.064, 2.247, 7.682], [4.922, 0.519, 8.263], [6.14, 1.85, 12.143], [10.311, 8.581, 6.671], [8.949, 4.845, 6.422], [3.718, 6.763, 9.129], [2.259, 6.786, 13.355], [6.392, 5.771, 12.626], [8.521, 4.511, 9.266], [4.614, 0.859, 9.832], [1.906, 10.106, 7.125], [2.13, 1.106, 6.548], [8.918, 1.075, 11.647], [5.07, 1.144, 6.763], [5.334, 5.141, 7.781], [3.9, 0.148, 12.498], [3.137, 9.29, 13.062], [5.841, 1.636, 10.552], [7.733, 5.818, 9.685], [7.746, 10.481, 6.15], [3.649, 1.097, 5.965], [9.071, 6.394, 5.917], [5.156, 5.229, 10.46], [5.449, 3.198, 12.734], [9.815, 1.931, 7.65], [0.899, 1.515, 5.55], [4.398, 4.755, 14.397], [9.45, 4.824, 7.979], [9.256, 0.728, 8.589], [8.181, 7.773, 8.077], [7.981, 8.925, 5.711], [1.803, 4.549, 14.658], [7.722, 1.988, 12.334], [8.751, 1.072, 5.433], [3.002, 7.824, 12.353], [6.462, 7.674, 10.467], [1.103, 3.081, 10.032], [1.748, 0.808, 19.977], [7.07, 9.102, 23.138], [5.506, 7.605, 18.125], [8.82, 6.517, 22.039], [5.317, 1.266, 22.036], [3.678, 5.016, 19.347], [5.318, 6.515, 22.04], [8.937, 3.779, 19.674], [7.26, 4.85, 19.441], [3.471, 1.629, 18.095], [10.315, 1.341, 15.818], [2.531, 9.18, 18.445], [1.816, 10.396, 23.507], [2.144, 3.638, 19.53], [0.073, 5.109, 21.56], [1.928, 6.258, 19.819], [0.069, 9.104, 23.138], [1.818, 6.516, 22.043], [0.065, 10.358, 21.554], [8.625, 6.402, 19.863], [5.35, 2.628, 16.291], [3.566, 10.353, 21.552], [0.069, 3.852, 23.14], [7.07, 2.379, 21.748], [1.816, 2.702, 23.564], [0.054, 0.771, 17.654], [8.852, 7.19, 17.834], [1.992, 2.196, 15.91], [6.974, 6.223, 17.915], [8.82, 7.953, 23.566], [8.785, 0.605, 19.873], [5.318, 10.394, 23.509], [6.898, 10.344, 19.529], [0.07, 7.634, 21.748], [9.719, 3.288, 15.414], [5.318, 3.767, 19.047], [8.816, 10.395, 23.513], [3.566, 0.072, 19.409], [8.82, 1.266, 22.038], [3.569, 9.102, 23.137], [0.083, 10.333, 19.328], [1.818, 7.956, 23.567], [10.442, 8.43, 18.647], [8.88, 5.978, 16.167], [7.07, 10.352, 21.553], [3.568, 7.628, 21.751], [5.32, 6.244, 19.93], [5.161, 9.138, 19.383], [8.947, 8.597, 16.212], [7.391, 9.782, 16.398], [0.068, 2.386, 21.746], [0.089, 4.998, 16.087], [1.586, 6.658, 16.278], [7.069, 7.629, 21.749], [8.815, 5.144, 23.51], [1.698, 7.405, 18.129], [7.56, 8.842, 18.331], [0.013, 5.898, 18.071], [5.318, 2.702, 23.563], [3.565, 5.101, 21.557], [0.253, 4.491, 19.505], [5.363, 1.154, 19.935], [7.066, 5.103, 21.555], [3.568, 2.379, 21.749], [5.316, 5.143, 23.512], [3.567, 3.85, 23.14], [8.82, 2.703, 23.566], [1.816, 1.268, 22.035], [0.451, 10.324, 14.83], [5.319, 7.953, 23.563], [7.069, 3.85, 23.138], [1.818, 5.145, 23.519], [7.772, 2.978, 15.639], [7.349, 3.298, 17.686], [1.063, 0.118, 12.991], [8.27, 0.969, 15.625], [8.441, 7.873, 13.378], [5.871, 2.471, 17.807], [2.3, 2.82, 17.498], [10.314, 6.016, 14.109], [3.772, 6.589, 17.819], [10.12, 8.506, 14.559], [0.596, 3.501, 17.622], [3.215, 4.221, 17.236], [8.364, 10.054, 11.86], [3.254, 5.652, 15.754], [5.796, 8.578, 16.378], [5.401, 0.62, 12.971], [7.107, 4.42, 14.541], [3.044, 2.946, 14.2], [8.244, 6.078, 14.178]]}, "structure_after_r2SCAN": {"cell_angstrom": [10.5, 10.5, 29.0], "elements": "Si O Si Si Si O O O O Si O O Si O O O O O Si O O Si O O Si Si O Si O Si O O O O Si O O Si O Si O O O Si Si O Si Si Si O Si O O O Si O O O O O O O O Si O O O O O Si O O O Hf Hf Hf Hf Hf Hf O Hf O Hf O O O O O Hf Hf O O O O Hf O O O Hf O O O O O Hf O O O O Hf Hf Hf Hf O O O O O O O O Hf O Hf O O O Hf O O O O Hf O O O O Hf O Hf O O Hf O Mg O Mg O O V V O O Mg O O O Mg O O O Mg Mg", "tags": "1111011000111011111000110010011000100100011110010011110001100100001101111212212111112121222112222111121212112122121122111121122111221122222212221111111111111111111", "positions_angstrom": [[9.237, 8.568, 12.078], [9.145, 7.833, 10.599], [5.758, 6.484, 11.311], [2.161, 7.018, 9.608], [8.864, 7.868, 6.592], [10.407, 1.308, 12.256], [1.19, 5.733, 9.831], [5.533, 2.681, 6.929], [7.373, 4.471, 6.289], [2.384, 2.802, 9.145], [2.978, 1.248, 12.95], [9.48, 4.26, 10.552], [5.977, 4.48, 13.557], [10.433, 10.126, 8.82], [4.166, 10.198, 10.865], [8.851, 1.303, 10.021], [6.791, 0.535, 17.573], [3.355, 1.83, 9.933], [7.923, 7.39, 9.649], [9.747, 3.645, 5.641], [7.304, 3.575, 8.734], [9.928, 2.061, 6.021], [4.594, 7.285, 12.066], [0.266, 8.807, 12.533], [4.35, 5.27, 9.049], [6.373, 3.944, 7.44], [2.271, 7.858, 10.968], [0.784, 9.171, 7.808], [3.167, 4.187, 8.93], [1.398, 5.45, 13.435], [1.185, 4.591, 12.103], [6.188, 0.344, 5.911], [8.029, 0.079, 7.756], [1.421, 7.861, 8.494], [0.591, 4.451, 10.617], [2.064, 2.247, 7.682], [4.922, 0.519, 8.263], [6.226, 1.767, 12.126], [10.311, 8.581, 6.671], [8.949, 4.845, 6.422], [3.718, 6.763, 9.129], [2.416, 6.712, 13.329], [6.506, 5.701, 12.546], [8.527, 4.501, 9.267], [4.63, 0.864, 9.824], [1.906, 10.106, 7.125], [2.13, 1.106, 6.548], [8.998, 1.005, 11.637], [5.07, 1.144, 6.763], [5.334, 5.141, 7.781], [3.992, 0.089, 12.466], [3.222, 9.244, 13.038], [5.888, 1.598, 10.543], [7.736, 5.807, 9.682], [7.746, 10.481, 6.15], [3.649, 1.097, 5.965], [9.071, 6.394, 5.917], [5.165, 5.22, 10.451], [5.542, 3.113, 12.735], [9.815, 1.931, 7.65], [0.899, 1.515, 5.55], [4.62, 4.718, 14.386], [9.45, 4.824, 7.979], [9.256, 0.728, 8.589], [8.181, 7.773, 8.077], [7.981, 8.925, 5.711], [2.01, 4.434, 14.561], [7.802, 1.896, 12.356], [8.751, 1.072, 5.433], [3.11, 7.777, 12.328], [6.515, 7.677, 10.457], [1.07, 3.06, 9.982], [2.014, 0.624, 19.85], [7.329, 8.812, 23.01], [5.753, 7.401, 17.986], [9.079, 6.227, 21.911], [5.577, 0.976, 21.908], [3.938, 4.799, 19.224], [5.577, 6.225, 21.912], [9.171, 3.524, 19.499], [7.495, 4.6, 19.293], [3.782, 1.433, 17.94], [10.561, 1.198, 15.75], [2.705, 8.993, 18.382], [2.076, 10.106, 23.379], [2.402, 3.393, 19.357], [0.332, 4.819, 21.432], [2.18, 6.006, 19.708], [0.328, 8.814, 23.01], [2.077, 6.226, 21.915], [0.324, 10.068, 21.426], [8.885, 6.128, 19.742], [5.603, 2.383, 16.048], [3.826, 10.063, 21.424], [0.328, 3.562, 23.012], [7.329, 2.089, 21.62], [2.075, 2.412, 23.436], [0.298, 0.557, 17.561], [9.088, 6.981, 17.735], [2.227, 2.038, 15.814], [7.214, 6.016, 17.812], [9.079, 7.663, 23.438], [9.053, 0.358, 19.751], [5.577, 10.104, 23.381], [7.154, 10.147, 19.388], [0.329, 7.344, 21.62], [9.954, 3.129, 15.256], [5.56, 3.54, 18.878], [9.076, 10.105, 23.385], [3.818, -0.126, 19.277], [9.079, 0.976, 21.91], [3.828, 8.812, 23.009], [0.368, 10.101, 19.214], [2.078, 7.666, 23.439], [10.662, 8.2, 18.564], [9.093, 5.751, 16.106], [7.33, 10.062, 21.425], [3.827, 7.338, 21.623], [5.569, 6.0, 19.801], [5.405, 8.934, 19.223], [9.197, 8.386, 16.105], [7.643, 9.57, 16.251], [0.327, 2.096, 21.618], [0.313, 4.8, 15.995], [1.784, 6.533, 16.186], [7.329, 7.339, 21.621], [9.075, 4.854, 23.382], [1.916, 7.2, 18.048], [7.802, 8.642, 18.196], [0.267, 5.681, 17.971], [5.578, 2.412, 23.435], [3.824, 4.811, 21.429], [0.482, 4.247, 19.37], [5.614, 0.914, 19.828], [7.325, 4.813, 21.427], [3.827, 2.089, 21.621], [5.576, 4.853, 23.384], [3.826, 3.56, 23.012], [9.079, 2.413, 23.438], [2.075, 0.978, 21.907], [0.694, 10.19, 14.76], [5.578, 7.663, 23.435], [7.328, 3.56, 23.01], [2.078, 4.855, 23.391], [8.006, 2.804, 15.432], [7.553, 3.123, 17.475], [1.19, 0.054, 12.906], [8.527, 0.785, 15.529], [8.6, 7.766, 13.34], [6.091, 2.263, 17.587], [2.57, 2.634, 17.407], [10.515, 5.946, 14.078], [3.999, 6.4, 17.705], [10.388, 8.347, 14.476], [0.827, 3.284, 17.481], [3.476, 4.024, 17.095], [8.462, 9.978, 11.848], [3.464, 5.567, 15.701], [6.043, 8.37, 16.25], [5.506, 0.514, 12.931], [7.33, 4.309, 14.408], [3.3, 2.861, 14.162], [8.461, 5.979, 14.16]]}, "run_times": ["melt and quench of 2 cells with the learned potential PET-MAD, 64 runs (163 atoms): 3,228 to 6,364 s each on 4 vCPUs (AMD EPYC, Intel Xeon).", "r²SCAN relaxation, 128 runs (163 atoms): 107 to 753 s each on 16 vCPUs (AMD EPYC, Intel Xeon).", "HSE06 single point, 4 runs (163 atoms): 547 to 902 s each on 16 vCPUs (AMD EPYC, Intel Xeon)."]}